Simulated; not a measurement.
{"formula": "Mn2Ni5Zn2", "space_group": "C2/m", "property": "Bader charges", "method": {"name": "r²SCAN, with Bader's analysis of the density", "program": "our DFT code", "known_error": "In our tests on over 100 crystals, our DFT code's and VASP's mean charges of an element differed by 0.01 e in the median, and by about 0.3 e at most, in perchlorates, where our DFT code's match a calculation with all the electrons."}, "notes": ["Sites are numbered by element in the order of the structure's list, and are given only where an element's atoms differ by 0.05 e or more.", "A Bader charge is not an oxidation state: in a salt it's usually smaller, and in an alloy it also counts how the atoms share the space.", "Our own script averages the atoms' charges, and gives any maximum of the density on a bond between two like atoms of a non-metal or metalloid to those atoms.", "Electrons between the atoms, as in an electride, count as an atom's unless the density has a maximum there.", "The remaining notes are on the crystal's structure and ground state.", "r²SCAN can give a metal moments that are too large, or that the real one lacks, and can choose the wrong order."], "structure": {"cell": {"a": 12.153, "b": 2.913, "c": 6.432, "beta": 111.24}, "sites": [["Mn", "4i", 0.4393, 0, 0.6589], ["Ni", "2a", 0, 0, 0], ["Ni", "4i", 0.1094, 0, 0.6761], ["Ni", "4i", 0.2248, 0, 0.3376], ["Zn", "4i", 0.3348, 0, 0.9906]], "relaxed_in": "r²SCAN", "starting_structure": "a calculated one from the Alexandria database"}, "values": {"mean_charges_e": {"Mn": 0.63, "Ni": -0.32, "Zn": 0.18}, "charges_of_unlike_sites_e": {"Ni1": -0.37, "Ni2": -0.36, "Ni3": -0.27}, "mean_basin_volumes_Å3": {"Mn": 10.7, "Ni": 12.4, "Zn": 11.5}}, "ground_state": {"method": "r²SCAN", "program": "our DFT code", "energy_above_hull_meV_per_atom": 89, "magnetic_order": "antiferromagnetic"}, "run_times": {"this_property": ["Our DFT code, r²SCAN single point with Bader charges (18 atoms, 432 k-points, spin-polarised): 1.9 min on 16 vCPUs (Intel Xeon)."]}}